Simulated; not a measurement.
{"formula": "TaPd6Ag", "space_group": "P4/mmm", "property": "Bader charges", "method": {"name": "r²SCAN, with Bader's analysis of the density", "program": "our DFT code", "known_error": "In our tests on over 100 crystals, our DFT code's and VASP's mean charges of an element differed by 0.01 e in the median, and by about 0.3 e at most, in perchlorates, where our DFT code's match a calculation with all the electrons."}, "notes": ["Sites are numbered by element in the order of the structure's list, and are given only where an element's atoms differ by 0.05 e or more.", "A Bader charge is not an oxidation state: in a salt it's usually smaller, and in an alloy it also counts how the atoms share the space.", "Our own script averages the atoms' charges, and gives any maximum of the density on a bond between two like atoms of a non-metal or metalloid to those atoms.", "Electrons between the atoms, as in an electride, count as an atom's unless the density has a maximum there.", "The values leave out spin–orbit coupling."], "values": {"mean_charges_e": {"Ta": 1.68, "Pd": -0.3, "Ag": 0.09}, "charges_of_unlike_sites_e": {"Pd1": -0.41, "Pd2": -0.12, "Pd3": -0.31}, "mean_basin_volumes_Å3": {"Ta": 12.6, "Pd": 15.8, "Ag": 15.5}}, "structure": {"cell": {"a": 3.948, "c": 7.88}, "sites": [["Ta", "1a", 0, 0, 0], ["Pd", "1c", 0.5, 0.5, 0], ["Pd", "1d", 0.5, 0.5, 0.5], ["Pd", "4i", 0, 0.5, 0.2389], ["Ag", "1b", 0, 0, 0.5]], "relaxed_in": "r²SCAN", "starting_structure": "a calculated one from the Alexandria database"}, "ground_state": {"method": "r²SCAN", "program": "our DFT code", "energy_above_hull_meV_per_atom": 0, "magnetic_order": "none"}, "run_times": {"this_property": ["Our DFT code, r²SCAN single point with Bader charges (8 atoms, 810 k-points): 22 s on 4 vCPUs (AMD EPYC)."]}}